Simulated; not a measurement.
{"formula": "BaSrCuO3", "space_group": "Imm2", "property": "relaxed structure and formation energy", "method": {"name": "r²SCAN", "program": "dft", "known_error": "On oxides and halides in our tests, it missed measured formation enthalpies by 0.07 eV per atom and volumes by 1% on average. Its competing phases and elements may have used any of our builds. Put on one zero, their energies agreed within 0.13 meV per atom in nine of ten, but about one magnetic run in fifty ended in another state."}, "notes": ["A learned potential took the relaxation's first steps, and DFT finished it. No distortion of lower symmetry was looked for, except any that an order of spins or orbitals brings, so the crystal may be unstable against one.", "The hull is built from a list of measured and predicted phases of these elements, in the same method. Most of those were relaxed by a learned potential and then loosely by DFT, which in a few left the potential's cell as it was.", "In our tests the cohesive energies of 22 transition metals missed by 0.4 eV per atom on average, and a compound carries its elements' errors in proportion.", "A label such as O1 counts that element's sites, in the structure's order.", "The formation energy is relative to bcc Ba, fcc Sr (ferromagnetic in r²SCAN, unlike the real metal; the moments lower that metal by about 8 meV per Sr atom), fcc Cu and O₂ molecules.", "Its gap is called direct or indirect in the zone of the magnetic cell, which is twice as large as the crystal's primitive cell and folds its bands.", "r²SCAN can choose the wrong magnetic order, or give one to a crystal that really has none."], "caution": "Some of these results are doubtful; see the notes after them.", "values": {"formation_energy_eV_per_atom": -2.226, "energy_above_hull_meV_per_atom": 27, "cohesive_energy_eV_per_atom": 4.93, "band_gap_eV": 1.1, "gap_is_direct": false, "least_direct_gap_eV": 1.11, "density_g_per_cm3": 5.89, "volume_Å3_per_atom": 15.82, "magnetic_order": "antiferromagnetic", "kind_of_order_is_decided_in_this_method": true, "net_moment_μB_per_formula_unit": 0.0, "dimensions_of_bonding": 3, "is_polar": true, "nearest_neighbours_Å": {"Cu–O": 1.91, "Sr–O": 2.56, "Ba–O": 2.62}, "neighbours": {"Ba": "7 O (1 at 2.62, 2 at 2.70 and 4 at 2.72 Å)", "Sr": "7 O (2 at 2.56, 1 at 2.61 and 4 at 2.72 Å)", "Cu": "4 O (1 at 1.91, 1 at 1.96 and 2 at 2.01 Å) [CuO₄ square]", "O1": "1 Cu at 1.96 Å, 1 Sr at 2.61 Å and 4 Ba at 2.72 Å", "O2": "1 Cu at 1.91 Å, 1 Ba at 2.62 Å and 4 Sr at 2.72 Å", "O3": "2 Cu at 2.01 Å (176° apart), 2 Sr at 2.56 Å and 2 Ba at 2.70 Å"}, "shortest_distances_of_other_pairs_Å": {"Sr–Cu": 3.3, "Ba–Cu": 3.32, "Ba–Ba": 3.67, "Sr–Sr": 3.67, "Cu–Cu": 3.67, "Ba–Sr": 3.76}, "lowest_mixture_of_other_formulas": [{"formula": "Ba2CuO3", "space_group": "Immm", "share_of_atoms": 0.5, "formation_energy_eV_per_atom": -2.188, "structure_is_from": "the Materials Project"}, {"formula": "Sr2CuO3", "space_group": "Immm", "share_of_atoms": 0.5, "formation_energy_eV_per_atom": -2.317, "structure_is_from": "the Materials Project"}], "energy_above_that_mixture_meV_per_atom": 27}, "structure": {"cell": {"a": 3.665, "b": 4.026, "c": 12.861}, "sites": [["Ba", "2a", 0, 0, 0], ["Sr", "2a", 0, 0, 0.2922], ["Cu", "2a", 0, 0, 0.6478], ["O", "2a", 0, 0, 0.4951], ["O", "2a", 0, 0, 0.7965], ["O", "2b", 0, 0.5, 0.6537]], "relaxed_in": "r²SCAN", "before_relaxation": {"source": "a calculated one, made by putting other elements into a structure from the Materials Project or the Crystallography Open Database and relaxing it with the learned potential PET-OMat", "space_group": "Imm2", "cell": {"a": 3.708, "b": 4.089, "c": 12.927}, "sites": [["Ba", "2a", 0, 0, 0], ["Sr", "2a", 0, 0, 0.2912], ["Cu", "2a", 0, 0, 0.6474], ["O", "2a", 0, 0, 0.4943], ["O", "2a", 0, 0, 0.7964], ["O", "2b", 0, 0.5, 0.6541]]}}, "notes_on_the_results": {"notes": ["Through its 7 O, Ba shares faces with 2 Ba, edges with 2 Ba, 5 Sr and 4 Cu, and corners with 4 Ba, 2 Sr and 1 Cu. Through its 7 O, Sr shares faces with 2 Sr, edges with 5 Ba, 2 Sr and 4 Cu, and corners with 2 Ba, 4 Sr and 1 Cu. Through its 4 O, Cu shares edges with 4 Ba and 4 Sr, and corners with 1 Ba, 1 Sr and 2 Cu (Cu–O–Cu 176°).", "Another structure of this formula, one from Alexandria in space group C2/m, lies 20 meV per atom below the crystal. That structure has a formation energy of −2.246 eV per atom and 15.7 Å³ per atom, and is listed with 12 atoms in its primitive cell. On its own mesh of k-points, that structure's gap is 1.1 eV in r²SCAN (a full calculation may find another magnetic order, and a gap that differs by about 1 eV).", "Without a U, the gap in r²SCAN of a compound with moments on an open d shell can be several times too narrow."]}, "run_times": {"relaxation_and_ground_state": ["r²SCAN single point, 11 runs: from 8 s (6 atoms, 240 k-points, light settings) to 34 s (12 atoms, 120 k-points, spin-polarised, light settings) on 4 vCPUs (AMD EPYC), summing to 3.4 min.", "r²SCAN single point, 4 runs (spin-polarised): from 11 s (12 atoms, 128 k-points, light settings) to 57 s (24 atoms, 144 k-points) on 16 vCPUs (AMD EPYC), summing to 1.9 min.", "r²SCAN relaxation, 2 runs (6 atoms, 392 k-points): 15 s (4 steps) and 29 s (5 steps) on 4 vCPUs (AMD EPYC).", "r²SCAN relaxation, 3 runs (spin-polarised): from 13 s (12 atoms, 60 k-points, 6 steps) to 28 s (24 atoms, 36 k-points, 5 steps) on 16 vCPUs (AMD EPYC), summing to 58 s.", "r²SCAN single point with band energies, 2 runs (12 atoms, 288 k-points, spin-polarised): 27 s (bands at 49 k-points) and 28 s (bands at 95 k-points) on 16 vCPUs (AMD EPYC).", "Together these used 76 vCPU-minutes."]}}